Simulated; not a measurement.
{"formula": "Nb3VRu4", "space_group": "P4/mmm", "property": "Bader charges", "method": {"name": "r²SCAN, with Bader's analysis of the density", "program": "our DFT code", "known_error": "In our tests on over 100 crystals, our DFT code's and VASP's mean charges of an element differed by 0.01 e in the median, and by about 0.3 e at most, in perchlorates, where our DFT code's match a calculation with all the electrons."}, "notes": ["Sites are numbered by element in the order of the structure's list, and are given only where an element's atoms differ by 0.05 e or more.", "A Bader charge is not an oxidation state: in a salt it's usually smaller, and in an alloy it also counts how the atoms share the space.", "Our own script averages the atoms' charges, and gives any maximum of the density on a bond between two like atoms of a non-metal or metalloid to those atoms.", "Electrons between the atoms, as in an electride, count as an atom's unless the density has a maximum there."], "values": {"mean_charges_e": {"Nb": 1.08, "V": 1.15, "Ru": -1.1}, "charges_of_unlike_sites_e": {"Nb1": 1.21, "Nb2": 1.02}, "mean_basin_volumes_Å3": {"Nb": 13.5, "V": 9.1, "Ru": 18.0}}, "structure": {"cell": {"a": 2.995, "c": 13.566}, "sites": [["Nb", "1a", 0, 0, 0], ["Nb", "2g", 0, 0, 0.2564], ["V", "1b", 0, 0, 0.5], ["Ru", "2h", 0.5, 0.5, 0.1191], ["Ru", "2h", 0.5, 0.5, 0.3945]], "relaxed_in": "r²SCAN", "starting_structure": "a calculated one from the Alexandria database"}, "ground_state": {"method": "r²SCAN", "program": "our DFT code", "energy_above_hull_meV_per_atom": 58, "magnetic_order": "none"}, "run_times": {"this_property": ["Our DFT code, r²SCAN single point with Bader charges (8 atoms, 864 k-points): 16 s on 4 vCPUs (AMD EPYC)."]}}